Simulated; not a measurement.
{"formula": "K4I2O9", "space_group": "P6_3/mmc", "property": "phonon spectrum", "method": {"name": "harmonic phonons by finite displacements in r²SCAN", "program": "Our DFT code for the forces and phonopy 4.13 for the interpolation, with our own scripts for the force constants and sums", "known_error": "In our tests of r²SCAN, 11 of 136 crystals with a measured structure had an imaginary mode, and in 7 crystals whose lowest mode was at 20i to 73i cm⁻¹, VASP's lay within 9 cm⁻¹ of it."}, "notes": ["The force constants are from frozen waves at 4 distinct wavevectors, on a superlattice that is at least 12 Å across.", "The LO–TO splitting is from Born charges and ε∞ found by perturbation theory in our DFT code with r²SCAN.", "The optical frequencies at Γ are without the shift of the longitudinal modes.", "The zone's boundary is listed only where a wave doubles the cell.", "The dispersion's lines are in the reciprocal axes of the conventional cell, and run from Γ up to the wave that doubles the primitive cell. A point with * is interpolated, which is least sure for the lowest branches, and can make a real mode imaginary. At ζ = 0 the longitudinal modes have their shift for that direction.", "A negative frequency is an imaginary one.", "The values leave out spin–orbit coupling.", "The remaining notes are on the crystal's structure and ground state.", "The gap in r²SCAN is typically 20 to 30% too narrow, by our tests."], "caution": "Some of these results are doubtful; see the notes after them.", "values": {"has_imaginary_modes": true, "most_imaginary_frequency_cm-1": -57, "most_imaginary_at": "Γ", "highest_frequency_cm-1": 839, "optical_frequencies_at_gamma_cm-1": [-57, -51, -23, -23, 13, 13, 22, 34, 43, 43, 62, 78, 82, 87, 87, 95, 95, 98, 98, 100, 100, 103, 106, 115, 116, 116, 118, 118, 118, 145, 145, 154, 154, 176, 176, 184, 185, 185, 188, 188, 193, 201, 201, 232, 232, 262, 275, 307, 307, 313, 313, 325, 325, 331, 331, 361, 399, 424, 424, 440, 440, 440, 440, 448, 448, 448, 448, 537, 555, 555, 555, 555, 590, 648, 649, 791, 794, 794, 795, 795, 796, 796, 796, 796, 817, 822, 823], "highest_longitudinal_frequency_at_gamma_cm-1": 836, "frequencies_at_zone_boundary_cm-1": {"A": [-54, -54, -16, -16, -16, -16, 23, 23, 30, 30, 30, 30, 68, 68, 75, 75, 91, 91, 91, 91, 99, 99, 99, 99, 106, 106, 117, 117, 117, 117, 117, 117, 150, 150, 150, 150, 178, 178, 178, 178, 197, 197, 197, 197, 198, 198, 232, 232, 269, 269, 310, 310, 310, 310, 328, 328, 328, 328, 400, 400, 424, 424, 440, 440, 440, 440, 448, 448, 448, 448, 555, 555, 555, 555, 591, 591, 648, 648, 794, 794, 794, 794, 796, 796, 796, 796, 817, 817, 823, 823], "M": [-26, -17, -10, 22, 28, 31, 49, 52, 53, 58, 61, 67, 70, 73, 82, 87, 88, 88, 89, 90, 91, 95, 97, 101, 104, 111, 116, 117, 126, 136, 138, 138, 141, 150, 155, 165, 172, 172, 178, 188, 189, 190, 190, 204, 207, 216, 239, 239, 257, 262, 303, 309, 311, 313, 323, 328, 337, 338, 366, 377, 408, 412, 442, 443, 449, 450, 458, 458, 460, 461, 520, 526, 555, 555, 582, 583, 646, 646, 786, 788, 794, 795, 798, 798, 808, 814, 814, 815, 831, 839], "L": [-16, -16, 23, 23, 26, 26, 40, 40, 62, 62, 63, 63, 70, 70, 87, 87, 89, 89, 90, 90, 90, 90, 99, 99, 108, 108, 116, 116, 132, 132, 137, 137, 148, 148, 158, 158, 172, 172, 181, 181, 190, 190, 199, 199, 212, 212, 239, 239, 260, 260, 306, 306, 313, 313, 326, 326, 335, 335, 373, 373, 410, 410, 442, 442, 449, 449, 458, 458, 460, 460, 523, 523, 555, 555, 583, 583, 646, 646, 787, 787, 795, 795, 798, 798, 810, 810, 814, 814, 836, 836]}, "dispersion_cm-1": {"(ζ, 0, 0)": {"ζ = 0": [-57, -51, -23, -23, 0, 0, 0, 13, 13, 22, 34, 43, 43, 62, 78, 82, 87, 87, 95, 95, 98, 100, 100, 103, 106, 113, 115, 116, 118, 118, 118, 134, 145, 145, 154, 174, 176, 176, 184, 185, 185, 188, 193, 194, 201, 201, 232, 232, 262, 275, 307, 307, 313, 313, 325, 330, 331, 331, 361, 399, 424, 424, 440, 440, 440, 448, 448, 448, 448, 454, 537, 555, 555, 555, 569, 590, 648, 649, 791, 794, 794, 795, 795, 796, 796, 796, 817, 822, 823, 836], "ζ = 1/4*": [-41, -34, -14, 1, 22, 29, 36, 37, 45, 46, 54, 55, 57, 64, 69, 78, 87, 91, 92, 93, 93, 95, 101, 104, 107, 108, 116, 118, 124, 126, 128, 138, 143, 151, 154, 167, 169, 175, 177, 186, 188, 189, 198, 199, 202, 209, 235, 236, 261, 265, 305, 309, 311, 313, 324, 330, 333, 334, 362, 390, 409, 418, 441, 441, 448, 450, 453, 454, 455, 456, 528, 553, 555, 555, 570, 576, 647, 647, 788, 790, 794, 795, 797, 798, 802, 805, 818, 818, 827, 838], "ζ = 1/2": [-26, -17, -10, 22, 28, 31, 49, 52, 53, 58, 61, 67, 70, 73, 82, 87, 88, 88, 89, 90, 91, 95, 97, 101, 104, 111, 116, 117, 126, 136, 138, 138, 141, 150, 155, 165, 172, 172, 178, 188, 189, 190, 190, 204, 207, 216, 239, 239, 257, 262, 303, 309, 311, 313, 323, 328, 337, 338, 366, 377, 408, 412, 442, 443, 449, 450, 458, 458, 460, 461, 520, 526, 555, 555, 582, 583, 646, 646, 786, 788, 794, 795, 798, 798, 808, 814, 814, 815, 831, 839]}, "(ζ, ζ, 0)": {"ζ = 0": [-57, -51, -23, -23, 0, 0, 0, 13, 13, 22, 34, 43, 43, 62, 78, 82, 87, 87, 95, 95, 98, 100, 100, 103, 106, 113, 115, 116, 118, 118, 118, 134, 145, 145, 154, 174, 176, 176, 184, 185, 185, 188, 193, 194, 201, 201, 232, 232, 262, 275, 307, 307, 313, 313, 325, 330, 331, 331, 361, 399, 424, 424, 440, 440, 440, 448, 448, 448, 448, 454, 537, 555, 555, 555, 569, 590, 648, 649, 791, 794, 794, 795, 795, 796, 796, 796, 817, 822, 823, 836], "ζ = 1/3*": [-6, -6, 30, 30, 50, 50, 50, 55, 57, 57, 65, 65, 65, 78, 78, 80, 83, 88, 88, 88, 90, 90, 98, 103, 106, 110, 117, 117, 129, 129, 139, 139, 150, 156, 156, 164, 164, 166, 185, 185, 188, 190, 199, 199, 208, 217, 241, 241, 259, 259, 305, 310, 311, 311, 323, 329, 337, 337, 370, 370, 409, 409, 446, 446, 451, 451, 456, 456, 460, 460, 520, 520, 554, 555, 585, 585, 645, 645, 787, 787, 798, 798, 799, 799, 808, 813, 813, 813, 830, 837], "ζ = 1/2": [-26, -17, -10, 22, 28, 31, 49, 52, 53, 58, 61, 67, 70, 73, 82, 87, 88, 88, 89, 90, 91, 95, 97, 101, 104, 111, 116, 117, 126, 136, 138, 138, 141, 150, 155, 165, 172, 172, 178, 188, 189, 190, 190, 204, 207, 216, 239, 239, 257, 262, 303, 309, 311, 313, 323, 328, 337, 338, 366, 377, 408, 412, 442, 443, 449, 450, 458, 458, 460, 461, 520, 526, 555, 555, 582, 583, 646, 646, 786, 788, 794, 795, 798, 798, 808, 814, 814, 815, 831, 839]}, "(0, 0, ζ)": {"ζ = 0": [-57, -51, -23, -23, 0, 0, 0, 13, 13, 22, 43, 43, 62, 70, 78, 82, 87, 87, 95, 95, 98, 98, 100, 100, 105, 106, 115, 116, 116, 118, 118, 118, 145, 145, 154, 154, 176, 176, 184, 185, 185, 188, 188, 201, 201, 211, 232, 232, 262, 275, 307, 307, 313, 313, 325, 325, 331, 331, 399, 400, 424, 424, 440, 440, 440, 440, 448, 448, 448, 448, 555, 555, 555, 555, 590, 591, 648, 649, 794, 794, 795, 795, 796, 796, 796, 796, 817, 818, 822, 823], "ζ = 1/4*": [-56, -52, -22, -22, 6, 6, 15, 16, 16, 23, 39, 39, 62, 72, 76, 78, 89, 89, 94, 94, 98, 98, 100, 100, 105, 106, 116, 116, 116, 117, 117, 118, 147, 147, 153, 153, 176, 176, 181, 181, 188, 192, 192, 200, 200, 207, 232, 232, 264, 273, 308, 308, 312, 312, 326, 326, 330, 330, 399, 400, 424, 424, 440, 440, 440, 440, 448, 448, 448, 448, 555, 555, 555, 555, 591, 591, 648, 649, 794, 794, 795, 795, 796, 796, 796, 796, 817, 818, 823, 823], "ζ = 1/2": [-54, -54, -16, -16, -16, -16, 23, 23, 30, 30, 30, 30, 68, 68, 75, 75, 91, 91, 91, 91, 99, 99, 99, 99, 106, 106, 117, 117, 117, 117, 117, 117, 150, 150, 150, 150, 178, 178, 178, 178, 197, 197, 197, 197, 198, 198, 232, 232, 269, 269, 310, 310, 310, 310, 328, 328, 328, 328, 400, 400, 424, 424, 440, 440, 440, 440, 448, 448, 448, 448, 555, 555, 555, 555, 591, 591, 648, 648, 794, 794, 794, 794, 796, 796, 796, 796, 817, 817, 823, 823]}}, "density_of_states": {"bin_width_cm-1": 50, "percent_of_modes": [7, 15, 11, 12, 5, 2, 9, 2, 7, 5, 2, 5, 2, 0, 0, 7, 6], "percent_imaginary": 2.5}, "mean_frequency_cm-1": null, "zero_point_energy_meV_per_atom": null, "vibrational_entropy_J_per_K_mol_atoms": null, "isochoric_heat_capacity_J_per_K_mol_atoms": null}, "structure": {"cell": {"a": 6.102, "c": 15.942}, "sites": [["K", "2a", 0, 0, 0], ["K", "2b", 0, 0, 0.25], ["K", "4f", "1/3", "2/3", 0.1104], ["I", "4f", "1/3", "2/3", 0.6595], ["O", "6h", 0.5315, 0.063, 0.25], ["O", "12k", 0.1828, 0.3656, 0.6066]], "relaxed_in": "r²SCAN", "starting_structure": "a measured one from the Crystallography Open Database"}, "ground_state": {"method": "r²SCAN", "program": "our DFT code", "energy_above_hull_meV_per_atom": 0, "magnetic_order": "none"}, "notes_on_the_results": {"notes": ["There are imaginary modes at 4 of the 4 wavevectors that were calculated. The lowest calculated mode is 57i cm⁻¹ at Γ. It has 100% of its kinetic energy on O, and moves the atoms mostly perpendicular to c. O moves furthest. So the crystal would distort at 0 K, unless zero-point motion prevents it. Heat can make such a structure stable, which harmonic phonons can't show.", "The sums over the modes don't count as values, since they need every mode to be real. With every imaginary mode, which is 2.5% of all, taken as a real one of the same size, the sums over the zone give a mean frequency of 311 cm⁻¹, a zero-point energy of 57.9 meV per atom, and at 298 K an entropy of 28.6 and a heat capacity of 19.8 J/(K·mol of atoms). The lowest gap in the spectrum runs from 217 to 232 cm⁻¹."]}, "run_times": {"this_property": ["Our DFT code, r²SCAN single point (30 atoms, 72 k-points): 35 s on 4 vCPUs (AMD EPYC).", "Our DFT code, r²SCAN single point, 49 runs: from 21 s (30 atoms, 72 k-points) to 56 s (60 atoms, 36 k-points) on 16 vCPUs, summing to 34 min.", "Our DFT code, r²SCAN DFPT permittivity and Born charges with their ground state (30 atoms, 50 k-points, further k-points of its own for the field's response): 28 s on 16 vCPUs (AMD EPYC).", "phonopy, phonon spectrum and thermal properties from given force constants (30 atoms): 4 s on 4 vCPUs (AMD EPYC).", "phonopy, phonon density of states from given force constants (30 atoms): 2 s on 4 vCPUs (AMD EPYC).", "phonopy, phonon dispersion from given force constants (30 atoms): 2 s on 4 vCPUs (AMD EPYC).", "Together these used 9.4 vCPU-hours."]}}